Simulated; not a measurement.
{"material": "amorphous B₆₉N₃₁ at 2.935 g/cm³", "family": "covalent amorphous films", "design": {"base": "B", "second": "N", "second_percent": 31, "third": null, "third_percent": 0, "fourth": null, "fourth_percent": 0, "packing": 94}, "nominal_atomic_percent": {"B": 69.0, "N": 31.0}, "method": "One cell of this glass, which learned potentials quenched from the melt and DFT then relaxed. One cell's values scatter about the glass's. Springs hindered gas molecules from forming while it was hot, and where there is Si they also hinder any O from bonding to C or H. The density is an input. So fast a quench leaves far more dangling bonds than a real film has, and the composition may really crystallise or unmix. VASP then calculated the cells in r²SCAN+rVV10 at one k-point, without spin. A cell counts as relaxed if no force is over 0.15 eV/Å. A learned potential proposes how the ions follow a strain or a field, and directions in which it slides are pinned. That can leave one cell's modulus a fifth too high. The moduli are Voigt's averages, an upper bound. Neighbours are counted within 0.4 Å of the sum of their covalent radii but not across four-membered rings, and their means are over the atoms other than hydrogen. The mean bond length averages each kind of bond's median, and leaves out bonds to hydrogen. The formation energy is from the elements' crystals and molecules, whose runs had their own cutoff and k-meshes, with no correction. The electrons' responses are plain r²SCAN's. The spectrum is of independent electrons on a finer mesh, with the empty bands raised by HSE06's shift. The index is at 633 nm, from ε∞ in a finite field, with that spectrum's dispersion. A defect's absorption can pull a cell's index below √ε∞.", "check_against_measurements": {"summary": "Against measurements on deposited films, at their measured densities, this method's mean error, and its root-mean-square error in a change, were: Young's modulus 15% high and 31% (9 cases, and 4 with no value); index 31% high and 76% (10 cases, and 7 with no value); dielectric constant κ 4% low and 23% (13 cases, and 1 with no value). Over amorphous materials of all sorts, they were 1% high and 2% for 50 bond lengths, and 1% high and 13% for 53 coordination numbers. The index did no better than predicting no change. No formation energy or thermal conductivity was compared.", "properties": {"Young's modulus": {"bar": "missed, with an error in a change of 31%, against a bar of 22% and 143% for predicting no change", "least_change_taken_as_resolved": "37%"}, "dielectric constant κ": {"bar": "missed, with an error in a change of 23%, against a bar of 15% and 40% for predicting no change", "least_change_taken_as_resolved": "27%"}, "mean bond length": {"bar": "missed, with an error in a change of 2.7% among films, against a bar of 2% and 22% for predicting no change", "least_change_taken_as_resolved": "4%"}, "mean coordination number": {"bar": "missed, with an error in a change of 13% (15% among films), against a bar of 10% and 69% for predicting no change", "least_change_taken_as_resolved": "17%"}}, "failed": {"refractive index": "an error in a change of 76%, against a bar of 3.5% and 18% for predicting no change"}}, "atoms_in_the_cell": {"B": 69, "N": 31}, "density_g_per_cm3": 2.935, "mean_coordination": 4.44, "mean_bond_length_angstrom": 1.642, "formation_energy_ev_per_atom": -0.41, "pressure_gpa": 10.147, "hse06_gap_between_levels_at_gamma_ev": 1.215, "failures": ["It gave no elastic constants. The learned potential, which proposes the ions' moves, kept sliding into other minima.", "It gave no response to a field. Its ε∞ was very uneven or far too large, as a level in the gap can make it, and is left out."], "structure_from_the_learned_potential": {"cubic_cell_side_angstrom": 8.74, "positions_angstrom": {"B": [[8.096, 8.138, 0.881], [3.059, 2.746, 2.587], [2.626, 0.708, 0.017], [8.216, 0.207, 6.811], [6.815, 6.998, 1.254], [7.914, 1.438, 2.677], [1.846, 3.431, 5.34], [3.985, 3.882, 3.571], [0.328, 3.294, 1.054], [6.81, 5.72, 2.396], [2.376, 4.34, 3.118], [1.034, 5.616, 4.872], [3.343, 7.483, 1.468], [3.807, 3.054, 6.873], [1.503, 2.199, 1.989], [8.735, 3.855, 3.426], [2.237, 5.305, 1.715], [5.107, 0.658, 2.971], [5.48, 5.749, 5.834], [1.657, 8.491, 2.035], [6.635, 2.424, 6.654], [3.444, 4.155, 5.587], [3.571, 5.525, 3.041], [6.722, 2.451, 4.135], [3.77, 8.327, 3.074], [3.506, 6.319, 7.374], [1.884, 7.966, 4.471], [7.481, 4.337, 5.445], [6.977, 1.957, 0.485], [0.664, 1.156, 8.597], [5.741, 4.081, 1.253], [5.479, 7.702, 0.454], [2.402, 5.66, 6.223], [4.865, 1.003, 7.938], [4.973, 1.115, 5.628], [5.713, 7.759, 6.727], [6.879, 7.307, 3.186], [8.464, 2.942, 7.261], [5.812, 5.957, 3.755], [3.811, 2.572, 1.013], [2.629, 7.65, 8.468], [8.035, 5.659, 8.716], [0.093, 6.72, 3.021], [5.068, 5.002, 2.436], [7.853, 8.226, 4.379], [5.909, 2.144, 2.799], [6.747, 5.026, 7.844], [3.864, 5.974, 5.637], [2.3, 1.601, 3.655], [7.921, 6.598, 6.368], [2.311, 7.404, 6.809], [5.087, 3.637, 4.834], [1.004, 7.371, 8.047], [5.265, 8.05, 4.116], [8.671, 1.851, 5.004], [2.39, 1.059, 6.213], [3.838, 5.788, 1.433], [4.497, 0.117, 1.522], [4.991, 3.25, 8.091], [4.135, 6.757, 0.171], [2.167, 3.6, 1.219], [2.121, 2.992, 7.599], [4.152, 5.153, 8.568], [6.202, 8.53, 1.86], [3.332, 3.668, 8.515], [0.093, 4.948, 1.239], [0.815, 5.16, 6.709], [1.617, 6.844, 1.104], [4.139, 6.696, 4.074]], "N": [[8.068, 7.966, 5.813], [3.924, 1.511, 6.553], [0.473, 7.611, 1.845], [2.229, 8.385, 5.788], [5.529, 8.441, 7.912], [8.455, 5.443, 5.551], [7.934, 3.216, 4.525], [4.004, 1.157, 0.495], [5.827, 2.29, 5.319], [1.871, 1.493, 7.659], [5.554, 4.538, 8.553], [6.407, 6.4, 6.722], [7.361, 0.702, 1.422], [0.088, 2.64, 2.425], [8.208, 0.819, 3.978], [1.302, 4.273, 4.153], [1.555, 0.938, 1.128], [6.091, 4.804, 4.916], [0.143, 6.231, 7.608], [0.011, 8.583, 8.2], [2.302, 0.125, 3.38], [5.385, 8.483, 5.509], [5.962, 2.053, 7.972], [8.283, 5.197, 2.643], [1.131, 6.823, 4.068], [1.015, 3.659, 6.849], [6.234, 2.787, 1.502], [1.689, 1.961, 5.025], [7.242, 3.812, 6.859], [8.087, 1.644, 6.413], [8.446, 2.407, 8.707]]}}, "structure_relaxed_by_dft": {"cubic_cell_side_angstrom": 8.74, "positions_angstrom": {"B": [[8.084, 8.11, 0.899], [3.057, 2.736, 2.59], [2.667, 0.693, 8.737], [8.213, 0.21, 6.839], [6.801, 6.989, 1.343], [7.995, 1.411, 2.644], [1.867, 3.437, 5.31], [3.986, 3.848, 3.606], [0.308, 3.265, 1.046], [6.826, 5.785, 2.494], [2.378, 4.333, 3.129], [1.033, 5.621, 4.88], [3.33, 7.512, 1.379], [3.852, 3.059, 6.868], [1.52, 2.242, 1.911], [0.0, 3.842, 3.448], [2.164, 5.379, 1.825], [5.088, 0.618, 3.002], [5.466, 5.749, 5.902], [1.615, 8.533, 2.028], [6.653, 2.426, 6.664], [3.447, 4.108, 5.511], [3.661, 5.523, 3.055], [6.818, 2.27, 4.169], [3.721, 8.316, 3.046], [3.455, 6.313, 7.388], [1.83, 7.971, 4.475], [7.482, 4.347, 5.448], [6.969, 1.965, 0.508], [0.664, 1.148, 8.59], [5.697, 4.067, 1.231], [5.47, 7.706, 0.47], [2.386, 5.648, 6.237], [4.906, 1.006, 7.961], [4.973, 1.123, 5.652], [5.749, 7.773, 6.761], [6.725, 7.42, 3.249], [8.478, 2.955, 7.285], [5.794, 5.927, 3.781], [3.849, 2.566, 1.024], [2.692, 7.683, 8.454], [8.011, 5.682, 8.71], [0.628, 6.401, 2.722], [5.105, 4.981, 2.436], [7.692, 8.272, 4.43], [5.85, 2.171, 2.825], [6.747, 5.032, 7.833], [3.85, 6.015, 5.651], [2.305, 1.593, 3.677], [7.931, 6.602, 6.367], [2.267, 7.462, 6.846], [5.078, 3.626, 4.931], [1.023, 7.361, 8.024], [5.106, 8.065, 4.184], [8.702, 1.889, 5.046], [2.406, 1.057, 6.21], [3.758, 5.783, 1.415], [4.481, 0.123, 1.526], [5.029, 3.272, 8.036], [4.178, 6.742, 0.191], [2.131, 3.693, 1.199], [2.122, 2.988, 7.617], [4.12, 5.14, 8.559], [6.181, 8.52, 1.86], [3.353, 3.665, 8.519], [8.625, 4.842, 1.207], [0.812, 5.164, 6.725], [1.671, 6.92, 1.089], [4.082, 6.709, 4.109]], "N": [[8.056, 7.987, 5.826], [3.92, 1.513, 6.564], [0.479, 7.632, 1.829], [2.224, 8.411, 5.765], [5.602, 8.466, 7.939], [8.464, 5.444, 5.562], [7.948, 3.217, 4.542], [4.028, 1.178, 0.493], [5.836, 2.285, 5.325], [1.871, 1.497, 7.658], [5.569, 4.538, 8.546], [6.426, 6.402, 6.745], [7.359, 0.718, 1.45], [0.124, 2.607, 2.432], [8.04, 0.925, 4.035], [1.295, 4.265, 4.153], [1.569, 0.96, 1.119], [6.069, 4.816, 4.952], [0.139, 6.235, 7.637], [0.006, 8.574, 8.225], [2.266, 0.132, 3.365], [5.375, 8.49, 5.552], [5.972, 2.074, 7.976], [8.278, 5.165, 2.637], [1.135, 6.807, 4.046], [1.026, 3.66, 6.876], [6.186, 2.782, 1.515], [1.672, 1.961, 5.022], [7.256, 3.822, 6.871], [8.099, 1.658, 6.438], [8.445, 2.385, 8.716]]}}, "run_times": ["melt and quenches on learned NEPs in LAMMPS, and an anneal on PET-MAD-S 1.6, 6 runs (100 atoms): 5,361 to 5,892 s each on 4 vCPUs (AMD EPYC).", "r²SCAN+rVV10 relaxation in VASP, 6 runs (100 atoms): 225 to 1,253 s each on 16 vCPUs (AMD EPYC, Intel Xeon).", "r²SCAN response to a field in VASP, 4 runs (100 atoms): 330 to 543 s each on 16 vCPUs (Intel Xeon).", "r²SCAN+rVV10 force constants in VASP, 2 runs (100 atoms): 415 to 491 s each on 16 vCPUs (AMD EPYC, Intel Xeon).", "r²SCAN+rVV10 elastic constants in VASP, 4 runs (100 atoms): 403 to 1,048 s each on 16 vCPUs (Intel Xeon).", "HSE06 levels in VASP, 4 runs (100 atoms): 42 to 52 s each on 16 vCPUs (AMD EPYC, Intel Xeon).", "r²SCAN optical spectrum in VASP, 4 runs (100 atoms): 182 to 259 s each on 16 vCPUs (AMD EPYC).", "r²SCAN+rVV10 force constants in VASP, with no result, 2 runs: 308 to 407 s each on 16 vCPUs (AMD EPYC).", "r²SCAN+rVV10 elastic constants in VASP, with no result, 2 runs: 223 to 231 s each on 16 vCPUs (Intel Xeon)."]}